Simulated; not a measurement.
{"material": "amorphous Ta₅₈La₄₂ oxide", "family": "optical oxide films and glasses", "design": {"base": "Ta", "second": "La", "second_percent": 42, "third": null, "third_percent": 0, "fourth": null, "fourth_percent": 0}, "nominal_atomic_percent": {"La": 13.64, "O": 67.53, "Ta": 18.83}, "method": "The learned potential PET-MAD-S 1.6 cooled 6 melts of about 98 atoms (starting temperature 4300 to 4500 K) at 95 to 99 K/ps, with its pressure corrected to DFT's, to 45% of their starting temperature, and then to 300 K in a few ps. r²SCAN+rVV10 then relaxed each glass's atoms and volume at 0 K. Springs kept the hot anions from pairing. So fast a quench leaves more disorder than a real glass has, and the composition may really crystallise or unmix. VASP then calculated the cells in r²SCAN+rVV10 at one k-point, without spin. A cell counts as relaxed if no force is over 0.15 eV/Å. A learned potential proposes how the ions follow a strain or a field, and directions in which it slides are pinned. That can leave one cell's modulus a fifth too high. The moduli are Voigt's averages, an upper bound. Neighbours are counted within 1.32 times the cation's usual distance to its three nearest anions, and their means are over the cations. The mean bond length averages each kind of bond's median. The formation energy is from the elements' crystals and molecules, whose runs had their own cutoff and k-meshes, with no correction. The electrons' responses are plain r²SCAN's. The spectrum is of independent electrons on a finer mesh, with the empty bands raised by HSE06's shift. Tauc's line is fitted where α is 30,000 to 200,000 per cm, and no gap is given where it ends well below the cells' lowest transitions. The index is at 633 nm, from ε∞ in a finite field, with that spectrum's dispersion.", "check_against_measurements": {"summary": "Against measurements on dense films and bulk glasses of oxides and oxynitrides, this method's mean error, and its root-mean-square error in a change, were: density 1% low and 5% (45 cases); Young's modulus 18% low and 21% (29 cases); index 1% high and 3% (34 cases); dielectric constant κ 3% low and 37% (76 cases); Tauc gap 13% low and 23% (31 cases, and 1 with no value). Over amorphous materials of all sorts, they were 1% high and 2% for 50 bond lengths, and 1% high and 13% for 53 coordination numbers. No formation energy or thermal conductivity was compared.", "properties": {"density": {"bar": "met", "least_change_taken_as_resolved": "12%"}, "Young's modulus": {"bar": "missed, with an error in a change of 21% (23% among films), against a bar of 11% and 64% for predicting no change", "least_change_taken_as_resolved": "26%"}, "refractive index": {"bar": "missed, with an error in a change of 4.1% among films, against a bar of 3.5% and 19% for predicting no change", "least_change_taken_as_resolved": "7%"}, "dielectric constant κ": {"bar": "missed, with an error in a change of 37% (45% among films), against a bar of 15% and 90% for predicting no change", "least_change_taken_as_resolved": "57%"}, "Tauc gap": {"bar": "missed, with an error in a change of 23%, against a bar of 9% and 39% for predicting no change", "least_change_taken_as_resolved": "26%"}, "mean bond length": {"bar": "missed, with an error in a change of 2.7% among films, against a bar of 2% and 22% for predicting no change", "least_change_taken_as_resolved": "4%"}, "mean coordination number": {"bar": "missed, with an error in a change of 13% (15% among films), against a bar of 10% and 69% for predicting no change", "least_change_taken_as_resolved": "17%"}}}, "known_limit": "In the comparison with measurements, five of nine films with much La or Zr had a calculated κ of 1.6 to 1.8 times the measured one, though two of LaLuO₃ had a third too little. So a rise in κ that comes from adding either may not be real.", "density_g_per_cm3": {"mean": 7.328, "standard_error": 0.07, "cells": 6}, "youngs_modulus_gpa": {"mean": 89.32, "standard_error": 3.725, "cells": 6}, "refractive_index": {"mean": 2.062, "standard_error": 0.01, "cells": 4}, "static_dielectric_constant": {"mean": 20.08, "standard_error": 0.476, "cells": 4}, "tauc_gap_ev": {"mean": 4.966, "standard_error": 0.037, "cells": 4}, "mean_coordination": {"mean": 6.542, "standard_error": 0.046, "cells": 6}, "mean_bond_length_angstrom": {"mean": 2.231, "standard_error": 0.006, "cells": 6}, "formation_energy_ev_per_atom": {"mean": -3.387, "standard_error": 0.008, "cells": 6}, "reuss_lower_bound_on_youngs_modulus_gpa": 77.591, "neighbours": {"La": {"O": {"number": 7.593, "median_distance_angstrom": 2.5}}, "O": {"La": {"number": 1.541, "median_distance_angstrom": 2.5}, "Ta": {"number": 1.607, "median_distance_angstrom": 1.974}}, "Ta": {"O": {"number": 5.775, "median_distance_angstrom": 1.974}}}, "spectrum": {"note": "Near and below the gap it includes the defect states that so fast a quench leaves.", "photon_energy_ev": [4.0, 4.5, 5.0, 5.5, 6.0, 6.5, 7.0, 7.5, 8.0], "epsilon_2": [0.0, 0.0, 0.058, 0.572, 1.94, 3.779, 5.119, 5.168, 4.83]}, "notes_on_the_results": {"remarks": ["HSE06's highest filled and lowest empty levels at Γ, which may be a defect's, lie 4.87, 4.60, 4.80, 4.83 eV apart in the cells. It puts the six levels on each side of the gap 1.06 eV further apart, on average, than r²SCAN does.", "Tauc's line is fitted to the cells' mean r²SCAN spectrum of independent electrons, raised by that much, where α is 30,000 to 200,000 cm⁻¹. α first reaches 10,000 cm⁻¹ at 5.10 eV and 100,000 cm⁻¹ at 5.65 eV.", "The cells' own indices are 2.089, 2.047, 2.062, 2.050, and those cells' mean density is 7.244 g/cm³."]}, "run_times": ["melt and quench on the learned potential PET-MAD-S 1.6, 4 runs (98 to 99 atoms): 5,166 to 6,455 s each on 4 vCPUs (Intel Xeon).", "r²SCAN+rVV10 relaxation in VASP, 6 runs (98 to 99 atoms): 537 to 20,572 s each on 16 vCPUs (AMD EPYC, Intel Xeon).", "r²SCAN response to a field in VASP, 4 runs (98 to 99 atoms): 1,926 to 3,980 s each on 16 vCPUs (AMD EPYC).", "r²SCAN+rVV10 force constants in VASP, 4 runs (98 to 99 atoms): 919 to 1,114 s each on 16 vCPUs (AMD EPYC, Intel Xeon).", "r²SCAN+rVV10 elastic constants in VASP, 6 runs (98 to 99 atoms): 1,177 to 3,956 s each on 16 vCPUs (AMD EPYC, Intel Xeon).", "HSE06 levels in VASP, 4 runs (98 to 99 atoms): 301 to 461 s each on 16 vCPUs (AMD EPYC).", "r²SCAN optical spectrum in VASP, 4 runs (98 to 99 atoms): 917 to 1,857 s each on 16 vCPUs (AMD EPYC, Intel Xeon).", "melt and quench on the learned potential PET-MAD-S 1.6 (with VASP's single points, to correct its pressure), 2 runs (98 atoms): 5,837 to 5,846 s each on 4 vCPUs (AMD EPYC)."]}